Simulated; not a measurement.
{"formula": "C10H12N2O2", "space_group": "P2_1", "property": "spin–orbit splittings at the band edges", "method": {"name": "r²SCAN with spin–orbit coupling", "program": "dft", "known_error": "In our tests on 11 semiconductors with no atom heavier than tellurium, r²SCAN's split-off energies were typically 5% under the measured ones (in Carrier and Wei, arXiv:cond-mat/0403409), while its gaps are usually too narrow, and its spin splittings have had only one test against measurement (Sakano et al., arXiv:1205.3005)."}, "notes": ["The bands, and so the gap, were made self-consistent with spin–orbit coupling, with no atom moved.", "Coordinates of k are in the reciprocal axes of the conventional cell.", "The remaining notes are on the crystal's structure and ground state.", "In a crystal of molecules, the gap in r²SCAN+rVV10 was typically 35 to 45% narrower than by G₀W₀ in our tests."], "values": {"r²SCAN_gap_without_the_coupling_eV": 2.22, "r²SCAN_gap_with_the_coupling_eV": 2.22, "valence_top_at": "zone-boundary point k = (0.5, 0, 0)", "conduction_bottom_at": "zone-boundary point k = (0.5, 0, −0.5)", "valence_spin_splitting_meV": 0, "valence_spin_splitting_coefficient_α_eV_Å": "under 0.05", "conduction_spin_splitting_meV": 0, "conduction_spin_splitting_coefficient_α_eV_Å": "under 0.05"}, "structure": {"cell": {"a": 8.095, "b": 5.853, "c": 9.375, "beta": 101.93}, "sites": [["C", "2a", 0.0259, 0, 0.2333], ["C", "2a", 0.0456, 0.815, 0.1407], ["C", "2a", 0.1441, 0.7319, 0.6359], ["C", "2a", 0.1797, 0.8169, 0.0706], ["C", "2a", 0.2496, 0.699, 0.5216], ["C", "2a", 0.2573, 0.3734, 0.7446], ["C", "2a", 0.2677, 0.1668, 0.1881], ["C", "2a", 0.2935, -0.0018, 0.0912], ["C", "2a", 0.3578, 0.355, 0.6254], ["C", "2a", 0.3865, 0.3603, 0.2236], ["H", "2a", 0.0413, 0.1726, 0.8758], ["H", "2a", 0.0268, 0.8174, 0.5871], ["H", "2a", 0.1747, 0.6099, 0.4265], ["H", "2a", 0.1959, 0.6759, -0.0003], ["H", "2a", 0.2136, 0.8385, 0.725], ["H", "2a", 0.224, 0.2009, 0.7714], ["H", "2a", 0.2892, 0.8645, 0.4863], ["H", "2a", 0.2854, 0.2587, 0.5324], ["H", "2a", 0.3359, 0.4487, 0.8432], ["H", "2a", 0.3697, 0.4602, 0.3197], ["H", "2a", 0.3977, 0.0077, 0.0357], ["H", "2a", 0.4763, 0.2669, 0.6674], ["O", "2a", 0.3998, 0.573, 0.5759], ["O", "2a", 0.4925, 0.4109, 0.1543], ["N", "2a", 0.1059, 0.5109, 0.6946], ["N", "2a", 0.1389, 0.1701, 0.2577]], "relaxed_in": "r²SCAN+rVV10", "starting_structure": "a measured one from the Crystallography Open Database"}, "ground_state": {"method": "r²SCAN+rVV10", "program": "dft", "energy_above_hull_meV_per_atom": 227, "magnetic_order": "none"}, "notes_on_the_results": {"notes": ["Without the coupling, neither edge is a threefold level that lies clear of the other bands, so no split-off energy is given.", "Spins at the valence edge: the band's two branches lie within 1 meV of each other. Near the zone-boundary point k = (0.5, 0, 0) they have no splitting that is linear in k, or one with a coefficient under 0.05 eV Å.", "Spins at the conduction edge: the band's two branches lie within 1 meV of each other. Near the zone-boundary point k = (0.5, 0, −0.5) they have no splitting that is linear in k, or one with a coefficient under 0.05 eV Å.", "The remaining notes are on the crystal's structure and ground state.", "Its volume ends 5% smaller than in the measured structure from which it began. The calculation leaves out thermal and zero-point expansion."]}, "run_times": {"this_property": ["r²SCAN single point, 2 runs (52 atoms): 9 s (24 k-points) and 19 s (96 k-points) on 16 vCPUs (Intel Xeon).", "r²SCAN single point with band energies, 3 runs (52 atoms, 24 k-points): from 10 s (bands at 21 k-points) to 32 s (bands at 76 k-points) on 16 vCPUs (Intel Xeon), summing to 60 s.", "r²SCAN+SOC single point with band energies (52 atoms, 24 k-points, with a search for the band edges over many further k-points): 1.8 min on 16 vCPUs (Intel Xeon).", "Together these used 53 vCPU-minutes."]}}